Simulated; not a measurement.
{"formula": "Ti2Ni3Sn2", "space_group": "R3m", "property": "Mössbauer parameters", "of": {"nucleus": "119Sn"}, "method": {"name": "r²SCAN", "program": "dft", "known_error": "In our tests its isomer shifts missed 27 measured ones by 0.12 mm/s on average, and its splittings were typically a quarter off, and too large for tin(II)."}, "notes": ["The parameters are for atoms at rest. Velocities are for the γ ray of 23.87 keV. The splitting has the sign of eQVzz, for the excited level's tabulated quadrupole moment Q of −132 mb (Stone, IAEA, INDC(NDS)-0833, 2021). A site's number counts its element's sites in the structure's order.", "The isomer shift is against CaSnO₃ or SnO₂, from the density at the nucleus by a straight line that is fitted to the measured shifts of 27 sites. How well it ranks similar crystals hasn't been tested.", "Spin–orbit coupling is left out, which can move the gradients at and beside Sn. In our tests it moved some heavy elements' by next to nothing, and Bi's in Bi₂Se₃ by over half."], "values": {"sites": {"Sn1": {"isomer_shift_mm_per_s": 1.28, "quadrupole_splitting_mm_per_s": -0.2, "Vzz_1e21_V_per_m2": 2.45, "asymmetry": 0, "Vzz_axis": "along c (towards a neighbouring Ni)"}, "Sn2": {"isomer_shift_mm_per_s": 1.45, "quadrupole_splitting_mm_per_s": 0.1, "Vzz_1e21_V_per_m2": -1.26, "asymmetry": 0, "Vzz_axis": "along c (towards a neighbouring Ni)"}}, "mean_isomer_shift_mm_per_s": 1.36}, "structure": {"cell": {"a": 4.239, "c": 20.736}, "sites": [["Ti", "3a", 0, 0, 0], ["Ti", "3a", 0, 0, 0.4948], ["Ni", "3a", 0, 0, 0.1229], ["Ni", "3a", 0, 0, 0.6223], ["Ni", "3a", 0, 0, 0.873], ["Sn", "3a", 0, 0, 0.2508], ["Sn", "3a", 0, 0, 0.7452]], "relaxed_in": "r²SCAN", "starting_structure": "a guess, made by putting other elements into another crystal's structure, and relaxing or resizing it with learned potentials"}, "ground_state": {"method": "r²SCAN", "program": "dft", "energy_above_hull_meV_per_atom": 68, "magnetic_order": "none"}, "notes_on_the_results": {"notes": ["By Löwdin's projections, Sn1's valence shell holds 1.38 s and 3.40 p electrons, of which the p orbital along the axis of Vzz holds 1.13 electrons, and the two across it 1.14 each on average; Sn2's valence shell holds 1.42 s and 3.35 p electrons, of which the p orbital along the axis of Vzz holds 1.12 electrons, and the two across it 1.12 each on average. These counts move charge from anions to cations, so they compare only between sites with like neighbours, and to about 0.03 electron. In our tests an imbalance of under 0.2 electron followed the gradient poorly. In a few test crystals an s electron was worth about +3.6 mm/s of shift, and a p electron −0.4."]}, "run_times": {"this_property": ["r²SCAN single point with electric field gradients (7 atoms, 4,000 k-points): 36 s on 16 vCPUs (AMD EPYC).", "r²SCAN single point with electric field gradients (7 atoms, 1,728 k-points): 59 s on 4 vCPUs (AMD EPYC).", "r²SCAN single point (7 atoms, 864 k-points): 31 s on 4 vCPUs (AMD EPYC).", "Together these used 16 vCPU-minutes."]}}